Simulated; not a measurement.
{"title": "Co-reactant's ligand exchange, on α-cristobalite SiO₂(101) with 4.9 single silanols per nm²: first Cu(dmap)₂ binds at O–H and loses dmap as Hdmap; and in this step HCOOH replaces the grafted group's dmap with O₂CH, releasing Hdmap", "sort": "co-reactant's ligand exchange", "process": "Steps of this sort occur in a co-reactant's half-cycle of atomic layer deposition. These molecules and this surface are one of many combinations that were calculated for comparison, and need not be a working process.", "equation": "O–Cu(dmap)* + HCOOH → O–Cu(O₂CH)* + Hdmap", "notation": "A star marks what is bound to the surface. The atoms before a grafted atom count the surface's hydrogens that its ligands have taken, and it may be bonded to more. dmap is 1-dimethylamino-2-propoxo.", "surface": "α-cristobalite SiO₂(101) with 4.9 single silanols per nm², carrying the product of O–H* + Cu(dmap)₂ → O–Cu(dmap)* + Hdmap. Its Cu atom is bonded to one O and one OH of the face's own", "molecules": ["Cu(dmap)₂, bis(1-dimethylamino-2-propoxo)copper", "HCOOH, formic acid", "Hdmap, 1-dimethylamino-2-propanol"], "series": [{"series": "on α-cristobalite SiO₂(101) with 4.9 single silanols per nm²: first CuL₂ binds at O–H and loses L as HL; and in this step HCOOH replaces the grafted group's L with O₂CH, releasing HL", "what_changes": "the ligand L", "here": "dmap"}, {"series": "on α-cristobalite SiO₂(101) with 4.9 single silanols per nm²: first Cu(dmap)₂ binds at O–H and loses dmap as Hdmap; and in this step HY replaces the grafted group's dmap with Y, releasing Hdmap", "what_changes": "the molecule HY", "here": "HCOOH"}], "method": {"slab": "The slab was cut from the bulk crystal, with two sheets of tetrahedra. Its lowest layers are held at the bulk's places, and their cut bonds are capped with H. Its top was annealed with the learned potential PET-MAD-S 1.6, and r²SCAN+rVV10 then chose among several forms. The cell has r²SCAN+rVV10's own lattice constants. For this record DFT relaxed all but the 40 held atoms of the slab's 131 (CuSi₃₂C₅H₂₇NO₆₅), in a periodic cell of 12.86 by 12.86 Å at 99° (1.63 nm²) that is 25 Å high.", "dft": "Plane-wave PAW DFT in our DFT code, with a cutoff of 540 eV (around which the plane waves fade out), the Γ point alone, Gaussian smearing of 0.01 eV and a dipole correction. Each gas is one molecule in a box, at the same cutoff. Structures were converged on r²SCAN+rVV10's own forces, to 0.03 eV/Å unless a doubt says otherwise, by our optimiser, in which a learned potential only chooses the next point. Each energy is then a single point with a search for lower electronic states, magnetic ones included. The values in HSE06-D3(BJ), rev-vdW-DF2, RPBE and ωB97M-V are such single points on r²SCAN+rVV10's structures, and not those methods' own minima or saddles. RPBE has no dispersion term, so can put a state that dispersion binds, as it does a large adsorbed molecule, far too high.", "search": "Paths were searched with the potential PET-MAD (PET-MAD-S 1.6, learned from r²SCAN without spin), with D3(BJ) added. From 2 choices of reacting atoms it relaxed 215 poses with the bonds half made, tried to climb from 27 of them to saddles, and drove the bonds from 20 other starts, and found 41 paths, repeats included. The choices were of these sorts: at the grafted Cu, with the molecule's hydrogen going straight to the dmap; at the grafted Cu, with the acid's other oxygen binding. A second learned potential made 138 further searches for saddles and relaxed 200 poses of the adsorbed gas. The path that is given began as the second potential's proposal. 3 of the lowest paths were then tried in DFT. Each saddle has a negative curvature in DFT, and was followed down on both sides. A lower path, or another reaction altogether, may exist. Any barrier between the gas and the path's start wasn't searched for in DFT.", "zero_point_terms": "They are harmonic, from the vibrations of 12 atoms at and around the reacting bonds, with all the others held. Each is for r²SCAN+rVV10's own states, and needn't suit a method whose value is between others. None is given for a value whose free molecule isn't wholly among those atoms. ", "warnings": "The optimiser's points go through the program's interface for dynamics, which can warn of a trajectory's energy whenever the search jumps to an unrelated structure. A real change of electronic state at a given structure shows against its single point, and is then listed as a doubt."}, "known_errors": ["This sort of step missed our check against measurements. Against 4 measured apparent activation energies, of silanes with silica's OH and of water with Al–CH₃, with zero-point terms added, r²SCAN+rVV10 was off by 0.27 eV on average (31% of their mean size), and too low in 2. On the same structures the error was 0.26 eV (30%) in HSE06-D3(BJ), 0.28 eV (33%) in rev-vdW-DF2, 0.48 eV (56%) in RPBE. Of 5 differences over 0.3 eV between those cases, r²SCAN+rVV10 had the right sign in 3, and was off by 0.45 eV (55%) on average. One reference was measured in supercritical CO₂, and one is our slope through two measured rates. No barrier of a metal precursor, or on a nitride, was checked. As a rough test of energies, one molecule's ligand exchanges in r²SCAN+rVV10 released this share of a whole cycle's measured heat, which includes the film's condensation: 72% for Al₂O₃.", "In 97 random steps of this kind, searched with one potential, a second search with twice the tries found a path more than 0.1 eV lower, or one with no barrier, in 16, where barriers averaged 0.9 eV. Three slower ones hadn't ended, and neither search can find a mechanism that wasn't among its routes.", "On our structures, mostly of non-metals, VASP's single points repeated 133 of r²SCAN+rVV10's barriers to 0.008 eV on average (1% of their mean size), and 159 reaction energies to 0.012 eV (1%). A finer k-mesh moved such values by under 0.01 eV on average (under 1%), and by 0.17 eV at most.", "Energies are electronic ones, extrapolated to no smearing, with no zero-point, thermal or entropy terms and no spin–orbit coupling. They hold for this slab and coverage, and the slab's size wasn't varied for this case."], "doubts": ["Some of these results are doubtful; see the notes after them."], "reacting_bonds": {"site_and_mechanism": "at the grafted Cu, with the acid's other oxygen binding", "bonds_to_form": ["H135–O113", "Cu112–O134"], "bonds_to_break": ["O132–H135"], "bonds_free_to_break_or_stay": ["Cu112–O113", "Cu112–N117"]}, "outcome": "One saddle was found on the path.", "values": [{"quantity": "barrier", "definition": "The energy of the saddle less that of the path's start.", "eV": {"r²SCAN+rVV10": 0.13, "HSE06-D3(BJ)": 0.17, "rev-vdW-DF2": 0.15, "RPBE": 0.16, "ωB97M-V": 0.1}, "agreement": "The slab's 4 methods with dispersion span 0.07 eV, or 54% of r²SCAN+rVV10's value.", "zero_point_term_to_add_eV": {"r²SCAN+rVV10": -0.02}}, {"quantity": "saddle's energy from the gas", "definition": "The energy of the saddle less that of the reactants apart. It's negative where the saddle lies below the gas's level.", "eV": {"r²SCAN+rVV10": -0.78, "HSE06-D3(BJ)": -0.72, "rev-vdW-DF2": -0.68, "RPBE": -0.19, "ωB97M-V": -0.73}, "agreement": "The slab's 4 methods with dispersion agree on the sign, and span 0.10 eV, or 13% of r²SCAN+rVV10's value. RPBE, without dispersion, has the same sign as r²SCAN+rVV10."}, {"quantity": "reverse barrier, with further reactions", "definition": "The energy of the saddle less that of the path's end. It isn't that of the equation as written, since other bonds have changed too (in the path's end, O113–H135 parted).", "eV": null, "withheld_because": ["The path's end isn't the equation's product, since O132–H135 formed again as it relaxed."]}, {"quantity": "largest rise", "definition": "Each method's own largest rise from one state to a later one, between the reactants and the products, among the states that it calculated. In r²SCAN+rVV10 it's from the path's start to the products apart.", "eV": null, "withheld_because": ["The surface after the step isn't the equation's product, since Cu112–O134 parted again as it relaxed."]}, {"quantity": "adsorption energy", "definition": "The energy of the path's start less that of the reactants apart. It's negative where the gas binds, before it reacts. Only places near the reacting sites were searched.", "eV": {"r²SCAN+rVV10": -0.91, "HSE06-D3(BJ)": -0.89, "rev-vdW-DF2": -0.83, "RPBE": -0.35, "ωB97M-V": -0.83}, "agreement": "The slab's 4 methods with dispersion agree on the sign, and span 0.08 eV, or 9% of r²SCAN+rVV10's value. RPBE, without dispersion, has the same sign as r²SCAN+rVV10."}, {"quantity": "reaction energy", "definition": "The energy of the products apart less that of the reactants apart. It's negative where the step releases energy. The surface after was relaxed from this path's end, and may not be in its lowest form.", "eV": null, "withheld_because": ["The surface after the step isn't the equation's product, since Cu112–O134 parted again as it relaxed."]}, {"quantity": "reaction energy to the lowest product found", "definition": "The same equation's energy, to the lowest product of a separate search over sites and conformers, which a learned potential proposed and DFT relaxed. No path to that product was calculated. This case's series take this value. Its route or site, before it relaxed: at the grafted Cu, with the acid's other oxygen binding. In it Cu112 is bonded to O98, O134 and O106; O132 is bonded to C133; O134 is bonded to C133 and Cu112.", "eV": {"r²SCAN+rVV10": 0.86, "HSE06-D3(BJ)": 0.8, "rev-vdW-DF2": 0.8, "RPBE": 0.15, "ωB97M-V": 0.91}, "agreement": "The slab's 4 methods with dispersion agree on the sign, and span 0.11 eV, or 13% of r²SCAN+rVV10's value. RPBE, without dispersion, has the same sign as r²SCAN+rVV10."}, {"quantity": "reaction energy before anything leaves, with further reactions", "definition": "The energy of the path's end less that of the reactants apart. It isn't that of the equation as written, since other bonds have changed too (in the path's end, O113–H135 parted).", "eV": null, "withheld_because": ["The path's end isn't the equation's product, since O132–H135 formed again as it relaxed."]}, {"quantity": "desorption energy of what leaves, with further reactions", "definition": "The energy of the products apart less that of the path's end. It includes the surface's relaxation afterwards, and no barrier to it was searched for. It isn't that of the equation as written, since other bonds have changed too (in the path's end, O113–H135 parted).", "eV": null, "withheld_because": ["The surface after the step isn't the equation's product, since Cu112–O134 parted again as it relaxed.", "The path's end isn't the equation's product, since O132–H135 formed again as it relaxed."]}], "notes": ["The path was built on another form of the surface, to which the potential relaxed it. In DFT that lies 0.05 eV below the prepared one, whose place it takes as the reference.", "DFT's first path began at -0.85 eV from the reactants apart in r²SCAN+rVV10, had no saddle, and left the barrier unknown. It then tried the proposed paths that have saddles. This record gives the second path. The first's last energy is +0.92 eV.", "No rate is given, since the barrier or the vibrations that were calculated don't support one."], "states": {"about": "All of these are r²SCAN+rVV10's, unless a key names another method. An atom's number is its place in the cell, and a bonded neighbour is any atom within about 1.3 times the sum of the covalent radii, which at a saddle can be a mere contact. Energies count from the surface before the step, with any arriving gas far away. An imaginary wavenumber is from DFT's curvature along a direction that the optimiser's model gave, so its size is a lower limit. Stiff vibrations are the harmonic ones above 1300 cm⁻¹, of the atoms around the reacting bonds alone. Atoms' moments are Hirshfeld's. A slab's gap and edges are those of the whole thin slab at its k-points, surface states and underside included, so they aren't the material's own. Where a molecule has no bound empty level, its LUMO is a state of its box. The dipole is the whole cell's, and is positive where its positive end is on top.", "in_order": [{"state": "the surface before the step", "is": "a minimum", "lengths_Å": {"Cu112–O113": 1.87, "Cu112–N117": 2.04}, "bonded_neighbours_Å": {"Cu112": "O98 1.85, O113 1.87, O106 2.23, N117 2.04", "O113": "C114 1.42, Cu112 1.87", "N117": "C119 1.47, C118 1.47, C116 1.48, Cu112 2.04"}, "bader_charges_e": {"Cu112": 1.15, "O113": -1.16, "N117": -1.03}, "moments_muB": {"cell": 1.0, "Cu112": 0.63, "N117": 0.14}, "gap_eV": {"r²SCAN+rVV10": 1.87, "HSE06-D3(BJ)": 3.94}, "band_edges_from_the_vacuum_eV": {"r²SCAN+rVV10": {"highest_filled": -5.64, "lowest_empty": -3.77}, "HSE06-D3(BJ)": {"highest_filled": -6.75, "lowest_empty": -2.81}}, "dipole_e_Å": 0.78}, {"state": "the arriving gas", "is": "a molecule of CH₂O₂", "lengths_Å": {"O132–H135": 0.97}, "stiff_vibrations_per_cm": [1364, 1846, 3708], "bonded_neighbours_Å": {"O132": "H135 0.97, C133 1.34", "O134": "C133 1.20", "H135": "O132 0.97"}, "bader_charges_e": {"O132": -1.15, "O134": -1.21, "H135": 0.59}, "homo_lumo_gap_eV": {"r²SCAN+rVV10": 6.06, "HSE06-D3(BJ)": 7.47}}, {"state": "the path's start", "is": "a minimum", "energy_eV": -0.91, "lengths_Å": {"H135–O113": 1.47, "Cu112–O134": 3.91, "O132–H135": 1.05, "Cu112–O113": 1.91, "Cu112–N117": 2.06}, "stiff_vibrations_per_cm": [1382, 1535, 1716, 2315], "bonded_neighbours_Å": {"Cu112": "O98 1.86, O113 1.91, O106 2.12, N117 2.06", "O113": "C114 1.43, Cu112 1.91", "N117": "C118 1.47, C119 1.47, C116 1.48, Cu112 2.06", "O132": "H135 1.05, C133 1.30", "O134": "C133 1.22", "H135": "O132 1.05"}, "bader_charges_e": {"Cu112": 1.17, "O113": -1.16, "N117": -1.03, "O132": -1.23, "O134": -1.24, "H135": 0.65, "sum over the atoms from the gas": -0.03}, "moments_muB": {"cell": 1.0, "Cu112": 0.64, "N117": 0.13}, "gap_eV": {"r²SCAN+rVV10": 1.94, "HSE06-D3(BJ)": 4.07}, "dipole_e_Å": 0.84}, {"state": "the saddle", "is": "a saddle", "energy_eV": -0.78, "lengths_Å": {"H135–O113": 1.45, "Cu112–O134": 2.79, "O132–H135": 1.06, "Cu112–O113": 1.9, "Cu112–N117": 2.05}, "angles_deg": {"O132–H135–O113": 171, "Cu112–O113–H135": 103, "O113–Cu112–O134": 85, "N117–Cu112–O134": 103}, "imaginary_wavenumber_per_cm": 37, "stiff_vibrations_per_cm": [1383, 1520, 1693, 2179], "bonded_neighbours_Å": {"Cu112": "O98 1.84, O113 1.90, N117 2.05", "O113": "C114 1.43, Cu112 1.90", "N117": "C118 1.47, C119 1.47, C116 1.48, Cu112 2.05", "O132": "H135 1.06, C133 1.30", "O134": "C133 1.23", "H135": "O132 1.06"}, "bader_charges_e": {"Cu112": 1.16, "O113": -1.15, "N117": -1.03, "O132": -1.23, "O134": -1.25, "H135": 0.65}, "moments_muB": {"cell": 1.0, "Cu112": 0.64, "N117": 0.14}, "gap_eV": {"r²SCAN+rVV10": 1.9, "HSE06-D3(BJ)": 3.98}, "dipole_e_Å": 0.77}, {"state": "the path's end", "is": "a minimum", "lengths_Å": {"H135–O113": 1.34, "Cu112–O134": 2.18, "O132–H135": 1.1, "Cu112–O113": 1.9, "Cu112–N117": 2.03}, "stiff_vibrations_per_cm": [1307, 1405, 1452, 1647, 1768], "bonded_neighbours_Å": {"Cu112": "O98 1.83, O113 1.90, O134 2.18, N117 2.03", "O113": "C114 1.44, Cu112 1.90", "N117": "C118 1.47, C119 1.47, C116 1.48, Cu112 2.03", "O132": "H135 1.10, C133 1.28", "O134": "C133 1.24, Cu112 2.18", "H135": "O132 1.10"}, "bader_charges_e": {"Cu112": 1.16, "O113": -1.15, "N117": -1.04, "O132": -1.22, "O134": -1.25, "H135": 0.64}, "moments_muB": {"cell": 1.0, "Cu112": 0.65, "N117": 0.12}, "gap_eV": {"r²SCAN+rVV10": 1.82, "HSE06-D3(BJ)": 3.92}, "dipole_e_Å": 0.81, "other_bonds_since_the_reactants": "O106–Cu112 parted"}, {"state": "the surface after the step", "is": "a minimum", "lengths_Å": {"Cu112–O134": 3.16}, "stiff_vibrations_per_cm": [1445, 1632], "bonded_neighbours_Å": {"Cu112": "O98 1.79, O132 1.87, O106 1.93", "O132": "C133 1.28, Cu112 1.87", "O134": "C133 1.24"}, "bader_charges_e": {"Cu112": 1.2, "O132": -1.2, "O134": -1.23}, "moments_muB": {"cell": 1.0, "Cu112": 0.66, "O98": 0.14}, "gap_eV": {"r²SCAN+rVV10": 1.81, "HSE06-D3(BJ)": 4.01}, "band_edges_from_the_vacuum_eV": {"r²SCAN+rVV10": {"highest_filled": -7.47, "lowest_empty": -5.67}, "HSE06-D3(BJ)": {"highest_filled": -8.64, "lowest_empty": -4.64}}, "dipole_e_Å": 0.15, "other_bonds_since_the_reactants": "Cu112–O132 formed"}, {"state": "the leaving gas", "is": "a molecule of C₅H₁₃NO", "lengths_Å": {"H135–O113": 0.97}, "stiff_vibrations_per_cm": [1387, 3645], "bonded_neighbours_Å": {"O113": "H135 0.97, C114 1.42", "N117": "C118 1.45, C119 1.45, C116 1.46", "H135": "O113 0.97"}, "bader_charges_e": {"O113": -1.14, "N117": -1.05, "H135": 0.57}, "homo_lumo_gap_eV": {"r²SCAN+rVV10": 5.38, "HSE06-D3(BJ)": 5.8}}]}, "structures": {"about": "Positions in Å of the reacting groups and the atoms that hold them, with the vacuum along +z. The slab is periodic in its plane, so two bonded atoms may be printed a cell apart. The minima and saddles are r²SCAN+rVV10's.", "the path's start": "O98 1.58 11.47 13.72; O106 1.15 14.41 14.14; Cu112 0.36 12.51 14.66; O113 -1.00 13.48 15.60; C114 -1.76 12.72 16.54; C115 -3.21 13.16 16.56; C116 -1.64 11.25 16.17; N117 -0.24 10.92 15.83; C118 0.66 11.01 16.99; C119 -0.16 9.56 15.27; H120 -1.33 12.88 17.54; H121 -3.29 14.22 16.79; H122 -3.68 12.98 15.59; H123 -3.77 12.60 17.31; H124 -2.24 11.05 15.27; H125 -2.00 10.60 16.97; H126 0.34 10.31 17.77; H127 0.66 12.03 17.40; H128 1.67 10.76 16.67; H129 -0.82 9.48 14.40; H130 0.86 9.34 14.98; H131 -0.49 8.84 16.02; O132 -0.99 15.77 16.63; C133 0.14 16.41 16.65; O134 1.19 16.03 16.16; H135 -0.90 14.83 16.16; H136 0.08 17.36 17.18", "the saddle": "O98 1.56 11.43 13.75; O106 1.08 14.46 14.11; Cu112 0.32 12.36 14.74; O113 -1.04 13.33 15.65; C114 -1.88 12.53 16.49; C115 -3.33 12.96 16.39; C116 -1.72 11.07 16.08; N117 -0.30 10.75 15.84; C118 0.50 10.79 17.08; C119 -0.17 9.42 15.23; H120 -1.55 12.66 17.53; H121 -3.43 14.01 16.66; H122 -3.71 12.82 15.38; H123 -3.95 12.37 17.07; H124 -2.25 10.89 15.15; H125 -2.14 10.40 16.84; H126 0.14 10.03 17.78; H127 0.43 11.77 17.55; H128 1.54 10.60 16.83; H129 -0.76 9.37 14.32; H130 0.88 9.23 15.00; H131 -0.53 8.66 15.93; O132 0.23 14.68 17.33; C133 1.50 14.40 17.30; O134 2.06 13.69 16.47; H135 -0.29 14.18 16.56; H136 2.06 14.87 18.12", "the path's end": "O98 1.52 11.26 13.86; O106 1.09 14.74 14.21; Cu112 0.24 11.87 15.02; O113 -1.23 12.83 15.75; C114 -2.15 12.01 16.48; C115 -3.58 12.47 16.25; C116 -1.97 10.57 16.03; N117 -0.54 10.22 15.89; C118 0.13 10.13 17.20; C119 -0.37 8.95 15.16; H120 -1.91 12.10 17.55; H121 -3.69 13.52 16.54; H122 -3.85 12.37 15.20; H123 -4.27 11.87 16.84; H124 -2.43 10.44 15.05; H125 -2.47 9.87 16.72; H126 -0.30 9.31 17.79; H127 0.03 11.06 17.75; H128 1.19 9.93 17.04; H129 -0.87 9.01 14.20; H130 0.69 8.77 15.00; H131 -0.80 8.13 15.74; O132 0.11 14.10 17.34; C133 1.32 13.76 17.11; O134 1.69 12.96 16.24; H135 -0.55 13.59 16.62; H136 2.06 14.24 17.76"}, "notes_on_the_results": {"doubts": ["By the path's end, O113–H135 parted too. The equation doesn't show that, and the energies include it.", "One of the potential's lowest adsorbed complexes reacted as DFT relaxed it, by this step or another, so there may be a way with no barrier, or a deeper well before the saddle."]}, "run_times": ["search for the lowest product with the learned potential PET-MAD and D3(BJ), 2 runs (136 to 151 atoms): 649 to 1,385 s each on 16 vCPUs (AMD EPYC).", "first guesses at the step's saddles with the learned potential PET-MAD and D3(BJ), 2 runs (136 to 151 atoms): 497 to 651 s each on 16 vCPUs (AMD EPYC).", "relaxations with a learned potential, and not DFT, 3 runs (116 to 136 atoms): 20 to 53 s each on one shared H100.", "checks of the proposed structures with the learned potential PET-MAD and D3(BJ), 3 runs (136 to 151 atoms): 213 to 453 s each on 8 vCPUs (AMD EPYC, Intel Xeon).", "r²SCAN+rVV10 relaxation in our DFT code, with the learned potential PET-MAD choosing the steps, 20 runs (112 to 136 atoms): 32 to 1,062 s each on 16 vCPUs (AMD EPYC, Intel Xeon).", "r²SCAN+rVV10 single point in our DFT code, with a search for lower electronic states, 24 runs (112 to 136 atoms): 43 to 469 s each on 16 vCPUs (AMD EPYC, Intel Xeon, Intel Xeon 6975P-C).", "r²SCAN+rVV10 relaxation of a molecule in our DFT code, with the learned potential PET-MAD choosing the steps (39 atoms): 295 s on 16 vCPUs (Intel Xeon).", "r²SCAN+rVV10 single point of a molecule in our DFT code, with a search for lower electronic states (39 atoms): 140 s on 16 vCPUs (Intel Xeon).", "search for the step's paths with the learned potential PET-MAD and D3(BJ) (136 atoms): 5,443 s on 16 vCPUs (AMD EPYC).", "searches for saddles and their ends with a learned potential, and not DFT, 3 runs (136 atoms): 14 to 104 s each on one shared H100.", "turning groups about their bonds, with no energies: 3 s on 4 vCPUs (AMD EPYC).", "r²SCAN+rVV10 relaxation of a molecule in our DFT code, with the learned potential PET-MAD choosing the steps, 4 runs (5 to 20 atoms): 24 to 142 s each on 8 vCPUs (AMD EPYC, Intel Xeon).", "r²SCAN+rVV10 single point of a molecule in our DFT code, with a search for lower electronic states, 4 runs (5 to 20 atoms): 16 to 63 s each on 8 vCPUs (AMD EPYC, AMD EPYC 9755, Intel Xeon).", "r²SCAN+rVV10 search for saddles and their ends in our DFT code, with the learned potential PET-MAD choosing the steps, 2 runs (136 atoms): 3,983 to 7,220 s each on 16 vCPUs (AMD EPYC, Intel Xeon).", "rev-vdW-DF2 single point in our DFT code, with a search for lower electronic states, 2 runs (116 to 131 atoms): 92 to 119 s each on 16 vCPUs (Intel Xeon).", "RPBE single point in our DFT code, with a search for lower electronic states, 2 runs (116 to 131 atoms): 46 to 140 s each on 16 vCPUs (AMD EPYC, Intel Xeon).", "HSE06-D3(BJ) single point in our DFT code, with a search for lower electronic states, 2 runs (116 to 131 atoms): 16 to 19 s each on one H100.", "ωB97M-V single point in our DFT code, with a search for lower electronic states, 2 runs (116 to 131 atoms): 44 to 52 s each on one H100.", "rev-vdW-DF2 single point of a molecule in our DFT code, with a search for lower electronic states, 2 runs (5 to 20 atoms): 10 to 47 s each on 8 vCPUs (AMD EPYC, Intel Xeon).", "RPBE single point of a molecule in our DFT code, with a search for lower electronic states, 2 runs (5 to 20 atoms): 7 to 23 s each on 8 vCPUs (AMD EPYC, Intel Xeon).", "HSE06-D3(BJ) single point of a molecule in our DFT code, with a search for lower electronic states, 2 runs (5 to 20 atoms): 16 to 52 s each on 8 vCPUs (AMD EPYC, AMD EPYC 9755).", "ωB97M-V single point of a molecule in our DFT code, with a search for lower electronic states, 2 runs (5 to 20 atoms): 42 to 182 s each on 8 vCPUs (AMD EPYC, Intel Xeon).", "rev-vdW-DF2 single points on 3 structures in our DFT code, with a search for lower electronic states (136 atoms): 254 s on 16 vCPUs (AMD EPYC).", "RPBE single points on 3 structures in our DFT code, with a search for lower electronic states (136 atoms): 152 s on 16 vCPUs (AMD EPYC).", "HSE06-D3(BJ) single points on 3 structures in our DFT code, with a search for lower electronic states (136 atoms): 47 s on one H100.", "ωB97M-V single points on 3 structures in our DFT code, with a search for lower electronic states (136 atoms): 113 s on one H100.", "r²SCAN+rVV10 force constants by finite differences in our DFT code, 8 runs (116 to 136 atoms): 465 to 2,877 s each on 16 vCPUs (AMD EPYC, Intel Xeon, Intel Xeon Platinum 8488C).", "r²SCAN+rVV10 force constants by finite differences in our DFT code, 2 runs (5 to 20 atoms): 172 to 359 s each on 8 vCPUs (AMD EPYC 9755, Intel Xeon).", "rev-vdW-DF2 single points on 4 structures in our DFT code, with a search for lower electronic states (136 atoms): 895 s on 16 vCPUs (Intel Xeon).", "RPBE single points on 4 structures in our DFT code, with a search for lower electronic states (136 atoms): 309 s on 16 vCPUs (AMD EPYC).", "HSE06-D3(BJ) single points on 4 structures in our DFT code, with a search for lower electronic states (136 atoms): 63 s on one H100.", "ωB97M-V single points on 4 structures in our DFT code, with a search for lower electronic states (136 atoms): 173 s on one H100."]}